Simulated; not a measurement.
{"formula": "Tl3Sb2AsTe6", "space_group": "C2/m", "property": "electric field gradients and quadrupole couplings", "method": {"name": "r²SCAN+rVV10", "program": "dft", "known_error": "In our tests on 74 crystals, 83 quadrupole couplings of various elements lay typically 10% from the measured ones, and within 25% four times in five, though small ones can be far off."}, "notes": ["The gradients are for atoms at rest. Vzz is the tensor's principal value of largest size. A coupling is the size of eQVzz/h, for the isotope's tabulated quadrupole moment Q (Stone, IAEA, INDC(NDS)-0833, 2021). A site's number counts its element's sites in the structure's order.", "Spin–orbit coupling is left out, which can move the gradients at and beside Tl, Sb and Te. In our tests it moved some heavy elements' by next to nothing, and Bi's in Bi₂Se₃ by over half.", "We haven't compared a gradient at Tl1 and Tl2 with measurement, so the known error doesn't cover it.", "The remaining notes are on the crystal's structure and ground state.", "The ground state's two gaps alone don't show whether spin–orbit coupling has inverted the bands.", "Without spin–orbit coupling, a narrow gap in r²SCAN+rVV10 of a compound of Sb, Te, Hg or Tl can be too wide as well as too narrow.", "With spin–orbit coupling a gap in r²SCAN+rVV10 is usually too narrow, unless the bands are inverted, so it needn't be nearer the real one than the gap without."], "structure": {"cell": {"a": 7.578, "b": 13.108, "c": 8.186, "beta": 107.91}, "sites": [["Tl", "2a", 0, 0, 0], ["Tl", "4g", 0, 0.3256, 0], ["Sb", "4h", 0, 0.1661, 0.5], ["As", "2d", 0, 0.5, 0.5], ["Te", "4i", 0.2547, 0, 0.7189], ["Te", "8j", 0.2299, 0.3407, 0.7128]], "relaxed_in": "r²SCAN+rVV10", "starting_structure": "a calculated one from the Alexandria database"}, "values": {"sites": {"Tl1": {"Vzz_1e21_V_per_m2": -7.7, "asymmetry": 0.51}, "Tl2": {"Vzz_1e21_V_per_m2": -6.35, "asymmetry": 0.07}, "Sb": {"Vzz_1e21_V_per_m2": -1.26, "asymmetry": 0.16, "isotope": "121Sb", "quadrupole_coupling_size_MHz": 16.6, "highest_NQR_line_MHz": 4.95}, "As": {"Vzz_1e21_V_per_m2": -1.15, "asymmetry": 0.55, "Vzz_axis": "at 49° to its shortest bond (to Te)", "isotope": "75As", "quadrupole_coupling_size_MHz": 8.63, "highest_NQR_line_MHz": 4.53}, "Te1": {"Vzz_1e21_V_per_m2": 5.43, "asymmetry": 0.1}, "Te2": {"Vzz_1e21_V_per_m2": 5.61, "asymmetry": 0.24}}}, "ground_state": {"method": "r²SCAN+rVV10", "program": "dft", "energy_above_hull_meV_per_atom": 9, "magnetic_order": "none"}, "notes_on_the_results": {"notes": ["By Löwdin's projections, As's p orbital along the axis of Vzz holds 0.98 electrons, and the two across it 0.98 each on average. These counts move charge from anions to cations, so they compare only between sites with like neighbours, and to about 0.03 electron. In our tests an imbalance of under 0.2 electron followed the gradient poorly."]}, "run_times": {"this_property": ["r²SCAN+rVV10 single point with electric field gradients (12 atoms, 96 k-points): 12 s on 16 vCPUs (Intel Xeon).", "r²SCAN+rVV10 single point (12 atoms, 96 k-points): 8 s on 16 vCPUs (AMD EPYC).", "Together these used 5.3 vCPU-minutes."]}}